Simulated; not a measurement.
{"formula": "ZrSe2Br2", "space_group": "P-1", "property": "spin–orbit splittings at the band edges", "method": {"name": "r²SCAN with spin–orbit coupling", "program": "dft", "known_error": "In our tests on 11 semiconductors with no atom heavier than tellurium, r²SCAN's split-off energies were typically 5% under the measured ones (in Carrier and Wei, arXiv:cond-mat/0403409), while its gaps are usually too narrow, and its spin splittings have had only one test against measurement (Sakano et al., arXiv:1205.3005)."}, "notes": ["The bands, and so the gap, were made self-consistent with spin–orbit coupling, with no atom moved.", "The crystal has an inversion, which with time reversal keeps every level twofold, so no band's spins are split.", "Coordinates of k are in the reciprocal axes of the conventional cell.", "The remaining notes are on the crystal's structure and ground state.", "The gap in r²SCAN+rVV10 is typically 20 to 30% too narrow, by our tests."], "structure": {"cell": {"a": 6.796, "b": 7.089, "c": 7.319, "alpha": 67.98, "beta": 68.22, "gamma": 61.37}, "sites": [["Zr", "2i", 0.1392, 0.2179, 0.0011], ["Se", "2i", 0.0787, 0.5836, 0.6758], ["Se", "2i", 0.2556, 0.468, 0.1191], ["Br", "2i", 0.1762, 0.9847, 0.7596], ["Br", "2i", 0.4056, 0.8578, 0.2406]], "relaxed_in": "r²SCAN+rVV10", "starting_structure": "a calculated one from the Alexandria database"}, "values": {"r²SCAN_gap_without_the_coupling_eV": 1.48, "r²SCAN_gap_with_the_coupling_eV": 1.45, "valence_top_at": "near k = (0.42, 0.25, −0.21)", "conduction_bottom_at": "near k = (0.23, 0.17, −0.03)", "valence_spin_splitting_meV": 0, "valence_spin_splitting_coefficient_α_eV_Å": 0, "conduction_spin_splitting_meV": 0, "conduction_spin_splitting_coefficient_α_eV_Å": 0}, "ground_state": {"method": "r²SCAN+rVV10", "program": "dft", "energy_above_hull_meV_per_atom": 0, "magnetic_order": "none"}, "notes_on_the_results": {"notes": ["Without the coupling, neither edge is a threefold level that lies clear of the other bands, so no split-off energy is given."]}, "run_times": {"this_property": ["r²SCAN single point (10 atoms, 48 k-points): 22 s on 4 vCPUs (Intel Xeon).", "r²SCAN single point (10 atoms, 168 k-points): 14 s on 16 vCPUs (Intel Xeon).", "r²SCAN single point with band energies, 2 runs (10 atoms, 48 k-points): 5 s (bands at 156 k-points) and 8 s (bands at 75 k-points) on 16 vCPUs.", "r²SCAN single point with band energies (10 atoms, 48 k-points, bands at 30 k-points): 22 s on 4 vCPUs (Intel Xeon).", "r²SCAN+SOC single point with band energies (10 atoms, 48 k-points, with a search for the band edges over many further k-points): 22 s on 16 vCPUs (Intel Xeon).", "Together these used 16 vCPU-minutes."]}}